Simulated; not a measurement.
{"material": "amorphous Zn₅₆Ga₄₄ oxide", "family": "amorphous oxide semiconductors", "design": {"base": "Zn", "second": "Ga", "second_percent": 44, "third": null, "third_percent": 0, "fourth": null, "fourth_percent": 0}, "nominal_atomic_percent": {"Ga": 19.82, "O": 54.95, "Zn": 25.23}, "method": "The learned potential PET-MAD-S 1.6 cooled 6 melts of about 101 atoms (starting temperature 2600 to 3300 K) at 58 to 73 K/ps, with its pressure corrected to DFT's, to 45% of their starting temperature, and then to 300 K in a few ps. r²SCAN+rVV10 then relaxed each glass's atoms and volume at 0 K. Springs kept the hot anions from pairing. So fast a quench leaves more disorder than a real glass has, and the composition may really crystallise or unmix. VASP then calculated the cells in r²SCAN+rVV10 at one k-point, without spin. A cell counts as relaxed if no force is over 0.15 eV/Å. A learned potential proposes how the ions follow a strain or a field, and directions in which it slides are pinned. That can leave one cell's modulus a fifth too high. The moduli are Voigt's averages, an upper bound. Neighbours are counted within 1.32 times the cation's usual distance to its three nearest anions, and their means are over the cations. The mean bond length averages each kind of bond's median. The formation energy is from the elements' crystals and molecules, whose runs had their own cutoff and k-meshes, with no correction. The electrons' responses are plain r²SCAN's. ε∞ is from our DFT code, by perturbation theory on a 3×3×3 mesh, with the cells as VASP had relaxed them. The ions' part of κ is VASP's, with Born charges from a finite field at one k-point. The spectrum is VASP's, of independent electrons on a 3×3×3 mesh, with the empty bands raised by HSE06's shift. Tauc's line is fitted where α is 30,000 to 200,000 per cm, and no gap is given where it ends well below the cells' lowest transitions. The index is at 633 nm, from our DFT code's ε∞, with that spectrum's dispersion.", "check_against_measurements": {"summary": "Against measurements on dense films and bulk glasses of oxides and oxynitrides, this method's mean error, and its root-mean-square error in a change, were: density 1% low and 5% (45 cases); Young's modulus 18% low and 21% (29 cases); index 1% high and 3% (34 cases); dielectric constant κ 3% low and 37% (76 cases); Tauc gap 13% low and 23% (31 cases, and 1 with no value). Over amorphous materials of all sorts, they were 1% high and 2% for 50 bond lengths, and 1% high and 13% for 53 coordination numbers. No formation energy or thermal conductivity was compared. Those cases had ε∞ from VASP's finite field at one k-point, so the index and κ with our DFT code's ε∞ haven't been compared with measurements.", "properties": {"density": {"bar": "met", "least_change_taken_as_resolved": "12%"}, "Young's modulus": {"bar": "missed, with an error in a change of 21% (23% among films), against a bar of 11% and 64% for predicting no change", "least_change_taken_as_resolved": "26%"}, "refractive index": {"bar": "missed, with an error in a change of 4.1% among films, against a bar of 3.5% and 19% for predicting no change", "least_change_taken_as_resolved": "7%"}, "dielectric constant κ": {"bar": "missed, with an error in a change of 37% (45% among films), against a bar of 15% and 90% for predicting no change", "least_change_taken_as_resolved": "57%"}, "mean bond length": {"bar": "missed, with an error in a change of 2.7% among films, against a bar of 2% and 22% for predicting no change", "least_change_taken_as_resolved": "4%"}, "mean coordination number": {"bar": "missed, with an error in a change of 13% (15% among films), against a bar of 10% and 69% for predicting no change", "least_change_taken_as_resolved": "17%"}}}, "density_g_per_cm3": {"mean": 5.363, "standard_error": 0.043, "cells": 6}, "youngs_modulus_gpa": {"mean": 96.496, "standard_error": 3.356, "cells": 6}, "refractive_index": {"mean": 2.0, "standard_error": 0.007, "cells": 4}, "static_dielectric_constant": {"mean": 12.535, "standard_error": 0.151, "cells": 4}, "mean_coordination": {"mean": 4.324, "standard_error": 0.026, "cells": 6}, "mean_bond_length_angstrom": {"mean": 1.937, "standard_error": 0.001, "cells": 6}, "formation_energy_ev_per_atom": {"mean": -1.776, "standard_error": 0.006, "cells": 6}, "reuss_lower_bound_on_youngs_modulus_gpa": 88.653, "neighbours": {"Ga": {"O": {"number": 4.342, "median_distance_angstrom": 1.873}}, "O": {"Ga": {"number": 1.569, "median_distance_angstrom": 1.873}, "Zn": {"number": 1.973, "median_distance_angstrom": 1.987}}, "Zn": {"O": {"number": 4.309, "median_distance_angstrom": 1.987}}}, "notes_on_the_results": {"remarks": ["HSE06's highest filled and lowest empty levels at Γ, which may be a defect's, lie 2.84, 2.76, 2.86, 2.82 eV apart in the cells. It puts the six levels on each side of the gap 1.30 eV further apart, on average, than r²SCAN does.", "No Tauc gap is given, since the fitted line ends below the cells' lowest transitions.", "The cells' own indices are 1.989, 2.018, 1.988, 2.004, and those cells' mean density is 5.360 g/cm³."]}, "run_times": ["r²SCAN response to a field in our DFT code, 4 runs (100 to 102 atoms): 26 to 30 s each on one H100."]}